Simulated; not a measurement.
{"material": "amorphous Ge₄₉Si₈Te₂₉Se₁₄", "family": "selector and phase-change alloys", "design": {"base": "Ge", "second": "Si", "second_percent": 8, "third": "Te", "third_percent": 29, "fourth": "Se", "fourth_percent": 14}, "nominal_atomic_percent": {"Ge": 49.0, "Se": 14.0, "Si": 8.0, "Te": 29.0}, "method": "One cell of this glass, which learned potentials quenched from the melt and DFT then relaxed. One cell's values scatter about the glass's. The melts were cooled under a load, which was chosen to bring six trial glasses near their measured densities. So fast a quench leaves more disorder than a real glass has, and the composition may really crystallise or unmix. VASP then calculated the cells in r²SCAN+rVV10 at one k-point, without spin. A cell counts as relaxed if no force is over 0.15 eV/Å. A learned potential proposes how the ions follow a strain or a field, and directions in which it slides are pinned. That can leave one cell's modulus a fifth too high. The moduli are Voigt's averages, an upper bound. Neighbours are counted within 0.4 Å of the sum of their covalent radii but not across four-membered rings, and their means are over the atoms. The mean bond length averages each kind of bond's median. The formation energy is from the elements' crystals and molecules, whose runs had their own cutoff and k-meshes, with no correction. The electrons' responses are plain r²SCAN's. The spectrum is of independent electrons on a finer mesh, with the empty bands raised by HSE06's shift. Tauc's line is fitted where α is 100,000 to 400,000 per cm. The index is at 1550 nm, from that spectrum alone. The index leaves out the defects' absorption, below the Tauc gap or under 0.25 eV in r²SCAN. A nearly gapless cell's index can be a fifth from the others'.", "check_against_measurements": {"summary": "Against measurements on chalcogenide films and glasses, this method's mean error, and its root-mean-square error in a change, were: density 3% low and 4% (32 cases, and 1 with no value); Young's modulus 14% low and 20% (32 cases); index 7% high and 11% (18 cases); dielectric constant κ 4% high and 24% (8 cases, and 2 with no value); Tauc gap 22% low and 29% (27 cases). Over amorphous materials of all sorts, they were 1% high and 2% for 50 bond lengths, and 1% high and 13% for 53 coordination numbers. Between like materials the Tauc gap did no better than predicting no change. There were too few cases to judge dielectric constant κ. No formation energy or thermal conductivity was compared.", "properties": {"density": {"bar": "met", "least_change_taken_as_resolved": "10%"}, "Young's modulus": {"bar": "missed, with an error in a change of 20%, against a bar of 13% and 44% for predicting no change", "least_change_taken_as_resolved": "22%"}, "refractive index": {"bar": "missed, with an error in a change of 11%, against a bar of 3.5% and 22% for predicting no change", "least_change_taken_as_resolved": "13%"}, "mean bond length": {"bar": "missed, with an error in a change of 2.7% among films, against a bar of 2% and 22% for predicting no change", "least_change_taken_as_resolved": "4%"}, "mean coordination number": {"bar": "missed, with an error in a change of 13% (15% among films), against a bar of 10% and 69% for predicting no change", "least_change_taken_as_resolved": "17%"}}, "failed": {"Tauc gap, between like materials": "an error in a change of 29%, against a bar of 9% and 24% for predicting no change"}}, "atoms_in_the_cell": {"Ge": 49, "Se": 14, "Si": 8, "Te": 29}, "density_g_per_cm3": 5.064, "youngs_modulus_gpa": 34.29, "mean_coordination": 3.14, "mean_bond_length_angstrom": 2.544, "formation_energy_ev_per_atom": 0.021, "refractive_index": 4.112, "tauc_gap_ev": 0.502, "bulk_modulus_gpa": 26.93, "shear_modulus_gpa": 13.314, "hse06_gap_between_levels_at_gamma_ev": 0.594, "failures": ["It gave no response to a field. The electrons didn't reach self-consistency."], "structure_from_the_learned_potential": {"cubic_cell_side_angstrom": 14.244, "positions_angstrom": {"Ge": [[0.265, 2.111, 5.76], [0.058, 4.172, 4.278], [12.364, 12.687, 4.513], [14.232, 12.456, 12.909], [7.354, 10.288, 12.979], [2.137, 10.182, 4.1], [3.718, 12.368, 12.653], [3.861, 8.864, 0.943], [5.338, 3.267, 5.738], [3.538, 6.953, 13.645], [2.317, 0.143, 3.007], [6.531, 7.221, 7.782], [2.831, 11.003, 0.331], [9.763, 8.06, 5.462], [4.293, 6.616, 11.229], [2.902, 8.017, 3.04], [10.269, 4.34, 11.606], [8.625, 10.232, 5.739], [7.336, 3.028, 13.777], [3.954, 2.008, 2.492], [11.385, 9.265, 11.215], [7.417, 8.97, 9.382], [1.758, 12.002, 2.391], [11.253, 1.128, 7.673], [10.359, 1.502, 4.146], [8.146, 0.615, 0.926], [12.382, 0.823, 5.435], [9.847, 12.048, 4.43], [7.93, 3.834, 6.312], [10.868, 4.381, 9.244], [1.275, 12.602, 6.657], [9.376, 2.793, 8.057], [4.675, 6.24, 3.731], [9.438, 3.717, 4.403], [10.255, 6.586, 8.388], [9.498, 7.89, 10.298], [1.247, 6.028, 13.89], [2.04, 0.419, 5.455], [8.485, 6.248, 6.667], [1.371, 13.222, 9.117], [9.038, 13.237, 10.641], [13.441, 9.572, 0.939], [13.53, 12.524, 10.401], [3.741, 3.245, 0.396], [5.942, 13.47, 4.622], [13.296, 11.359, 6.4], [4.193, 4.791, 7.414], [11.046, 5.965, 2.272], [12.202, 8.197, 13.307]], "Se": [[4.583, 5.425, 0.98], [5.858, 9.321, 11.121], [10.455, 0.951, 1.865], [6.473, 9.904, 4.687], [4.876, 12.274, 2.378], [6.27, 8.983, 1.139], [10.033, 7.48, 14.034], [0.894, 10.135, 13.3], [4.424, 7.051, 6.465], [2.68, 7.955, 9.957], [13.592, 6.291, 10.331], [2.712, 4.585, 11.282], [12.491, 12.443, 0.397], [1.985, 1.309, 9.473]], "Si": [[1.792, 4.787, 7.941], [9.213, 6.401, 12.171], [0.776, 2.641, 8.041], [13.642, 12.817, 2.377], [1.596, 5.981, 9.919], [8.783, 2.484, 11.908], [6.534, 10.78, 2.581], [13.408, 6.192, 12.633]], "Te": [[5.036, 2.178, 12.704], [13.515, 9.976, 9.853], [7.659, 1.783, 9.726], [0.782, 6.086, 6.067], [6.443, 1.513, 3.162], [10.092, 11.243, 12.266], [8.54, 4.914, 2.349], [14.195, 1.052, 2.31], [8.725, 11.984, 1.997], [10.377, 8.52, 3.026], [12.828, 2.59, 9.388], [7.0, 5.695, 13.04], [11.744, 8.272, 7.114], [1.968, 14.23, 13.235], [6.281, 12.835, 12.93], [5.94, 5.22, 9.398], [12.231, 4.03, 13.269], [11.638, 5.011, 4.964], [3.333, 11.036, 6.257], [4.457, 0.82, 6.579], [8.797, 14.145, 5.644], [3.084, 3.949, 4.12], [1.196, 3.492, 0.22], [0.536, 7.186, 1.966], [11.242, 13.052, 8.938], [13.954, 9.522, 4.631], [7.839, 11.207, 8.078], [10.161, 0.511, 12.634], [3.259, 11.706, 10.126]]}}, "structure_relaxed_by_dft": {"cubic_cell_side_angstrom": 14.122, "positions_angstrom": {"Ge": [[0.247, 2.101, 5.719], [0.121, 4.159, 4.235], [12.286, 12.542, 4.589], [14.069, 12.329, 12.825], [7.251, 10.084, 12.675], [2.268, 10.083, 4.132], [3.682, 12.236, 12.519], [3.821, 8.767, 0.883], [5.247, 3.312, 5.83], [3.405, 6.882, 13.445], [2.353, 0.156, 3.012], [6.483, 7.169, 7.62], [2.785, 10.91, 0.351], [9.828, 8.072, 5.366], [4.254, 6.536, 11.075], [3.005, 7.941, 3.034], [10.085, 4.332, 11.546], [8.525, 10.151, 5.627], [7.12, 3.04, 13.741], [3.993, 1.946, 2.386], [11.233, 9.193, 11.139], [7.245, 8.911, 9.233], [1.788, 11.882, 2.452], [11.147, 1.047, 7.668], [10.278, 1.537, 4.074], [8.222, 0.444, 0.864], [12.251, 0.795, 5.426], [9.78, 11.981, 4.41], [7.861, 3.852, 6.246], [10.699, 4.317, 9.178], [1.344, 12.503, 6.625], [9.253, 2.688, 7.993], [4.833, 6.292, 3.841], [9.297, 3.725, 4.252], [10.118, 6.547, 8.302], [9.328, 7.875, 10.192], [1.139, 5.994, 13.87], [2.074, 0.44, 5.457], [8.45, 6.268, 6.471], [1.345, 13.119, 9.063], [8.888, 13.034, 10.633], [13.246, 9.506, 1.003], [13.39, 12.306, 10.297], [3.657, 3.171, 0.299], [5.951, 13.41, 4.613], [13.243, 11.225, 6.486], [4.092, 4.773, 7.475], [11.086, 5.982, 2.198], [11.989, 8.155, 13.252]], "Se": [[4.488, 5.341, 0.884], [5.59, 9.213, 10.894], [10.505, 0.989, 1.807], [6.5, 9.548, 4.401], [4.878, 12.151, 2.201], [6.264, 8.921, 0.867], [9.789, 7.444, 13.978], [0.852, 10.015, 13.188], [4.321, 7.027, 6.406], [2.523, 7.888, 9.863], [13.328, 6.196, 10.333], [2.642, 4.479, 11.181], [12.358, 12.286, 0.468], [1.963, 1.311, 9.438]], "Si": [[1.687, 4.754, 7.928], [9.031, 6.402, 12.07], [0.73, 2.604, 7.997], [13.556, 12.66, 2.44], [1.458, 5.911, 9.906], [8.552, 2.5, 11.836], [6.508, 10.656, 2.404], [13.163, 6.131, 12.644]], "Te": [[4.916, 2.133, 12.433], [13.484, 9.722, 9.881], [7.47, 1.738, 9.641], [0.892, 6.097, 6.006], [6.471, 1.495, 3.087], [10.164, 11.234, 12.279], [8.509, 5.114, 2.269], [14.087, 1.013, 2.295], [8.753, 11.844, 1.924], [10.664, 8.606, 2.999], [12.672, 2.549, 9.393], [6.812, 5.652, 12.869], [11.694, 8.259, 7.162], [1.948, 0.015, 13.052], [6.269, 12.666, 12.747], [6.044, 5.147, 9.236], [12.007, 3.963, 13.261], [11.564, 4.951, 4.858], [3.506, 11.021, 6.242], [4.532, 0.845, 6.624], [8.659, 14.077, 5.615], [3.244, 3.971, 4.04], [1.093, 3.443, 0.271], [0.545, 7.14, 2.083], [11.102, 12.831, 8.915], [13.987, 9.398, 4.706], [7.675, 11.164, 7.923], [10.066, 0.558, 12.478], [3.314, 11.639, 9.964]]}}, "run_times": ["melt and quench on a learned NEP in LAMMPS, and an anneal on PET-MAD-S 1.6, 6 runs (100 atoms): 1,142 to 2,026 s each on 4 vCPUs (AMD EPYC).", "r²SCAN+rVV10 relaxation in VASP, 6 runs (100 atoms): 509 to 2,410 s each on 16 vCPUs (AMD EPYC, Intel Xeon).", "r²SCAN response to a field in VASP, 3 runs (100 atoms): 2,787 to 3,715 s each on 16 vCPUs (AMD EPYC).", "r²SCAN+rVV10 force constants in VASP, 3 runs (100 atoms): 365 to 532 s each on 16 vCPUs (AMD EPYC, Intel Xeon).", "r²SCAN+rVV10 elastic constants in VASP, 6 runs (100 atoms): 603 to 3,683 s each on 16 vCPUs (AMD EPYC, Intel Xeon).", "HSE06 levels in VASP, 4 runs (100 atoms): 196 to 229 s each on 16 vCPUs (AMD EPYC, Intel Xeon).", "r²SCAN optical spectrum in VASP, 4 runs (100 atoms): 391 to 748 s each on 16 vCPUs (AMD EPYC, Intel Xeon).", "r²SCAN response to a field in VASP, with no result: 4,590 s on 16 vCPUs (AMD EPYC)."]}